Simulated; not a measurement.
{"formula": "CaInMo2O8", "space_group": "I-4", "property": "electric field gradients and quadrupole couplings", "method": {"name": "r²SCAN+U (U = 2.7 eV on Mo)", "program": "dft", "known_error": "In our tests on 74 crystals, none a known magnet or with a U, 83 quadrupole couplings lay typically 10% from the measured ones, but small ones can be far off, and in four salts with nearly degenerate d orbitals Fe's Mössbauer splittings were mostly 1.6 to 3 times too large."}, "notes": ["The gradients are for atoms at rest. Vzz is the tensor's principal value of largest size. A coupling is the size of eQVzz/h, for the isotope's tabulated quadrupole moment Q (Stone, IAEA, INDC(NDS)-0833, 2021). A site's number counts its element's sites in the structure's order.", "Spin–orbit coupling is left out, which can move the gradients at and beside In. In our tests it moved some heavy elements' by next to nothing, and Bi's in Bi₂Se₃ by over half.", "The gradients are those of the magnetic state, whose order, uneven filling of the orbitals or slight distortion can give a site a gradient or an asymmetry that the structure's symmetry forbids. Where it makes a site's atoms differ, the largest is given. An NQR line leaves out the hyperfine field of that order, which would split it.", "The remaining notes are on the crystal's structure and ground state.", "The gap in r²SCAN+U may be too narrow, but a U on Mo or W can also open a gap in a crystal that is really a metal.", "r²SCAN+U can choose the wrong magnetic order, or give one to a crystal that really has none.", "A U can give moments to a compound with one d electron that really has none, as it does the metal SrVO₃, and VO₂, whose ions really pair."], "caution": "The crystal's structure or ground state is in some doubt; see the notes after the results.", "structure": {"cell": {"a": 5.094, "c": 11.222}, "sites": [["Ca", "2a", 0, 0, 0], ["In", "2c", 0, 0.5, 0.25], ["Mo", "2b", 0, 0, 0.5], ["Mo", "2d", 0, 0.5, 0.75], ["O", "8g", 0.1682, 0.2413, 0.4142], ["O", "8g", 0.186, 0.7572, 0.8302]], "relaxed_in": "r²SCAN+U (U = 2.7 eV on Mo)", "starting_structure": "a calculated one from the Alexandria database"}, "values": {"sites": {"Ca": {"Vzz_1e21_V_per_m2": -0.66, "asymmetry": 0.01, "isotope": "43Ca", "quadrupole_coupling_size_MHz": 0.651, "highest_NQR_line_MHz": 0.14}, "In": {"Vzz_1e21_V_per_m2": 6.98, "asymmetry": 0.01, "Vzz_axis": "along c", "isotope": "115In", "quadrupole_coupling_size_MHz": 130, "highest_NQR_line_MHz": 21.7}, "Mo1": {"Vzz_1e21_V_per_m2": 5.41, "asymmetry": 0.01, "isotope": "95Mo", "quadrupole_coupling_size_MHz": 2.88, "highest_NQR_line_MHz": 0.863}, "Mo2": {"Vzz_1e21_V_per_m2": 2.14, "asymmetry": 0.01, "isotope": "95Mo", "quadrupole_coupling_size_MHz": 1.14, "highest_NQR_line_MHz": 0.342}, "O1": {"Vzz_1e21_V_per_m2": 3.26, "asymmetry": 0.1, "isotope": "17O", "quadrupole_coupling_size_MHz": 2.02, "highest_NQR_line_MHz": 0.603}, "O2": {"Vzz_1e21_V_per_m2": 5.27, "asymmetry": 0.28, "isotope": "17O", "quadrupole_coupling_size_MHz": 3.26, "highest_NQR_line_MHz": 0.964}}}, "ground_state": {"method": "r²SCAN+U", "program": "dft", "energy_above_hull_meV_per_atom": 60, "magnetic_order": "antiferromagnetic"}, "notes_on_the_results": {"notes": ["By Löwdin's projections, In's p orbital along the axis of Vzz holds 0.38 electrons, and the two across it 0.40 each on average. These counts move charge from anions to cations, so they compare only between sites with like neighbours, and to about 0.03 electron. In our tests an imbalance of under 0.2 electron followed the gradient poorly.", "The remaining notes are on the crystal's structure and ground state.", "The electrons with a U may settle in several states, and this is the lowest that a search found in this cell."]}, "run_times": {"this_property": ["r²SCAN+U single point with electric field gradients (24 atoms, 128 k-points, spin-polarised): 37 s on 16 vCPUs (AMD EPYC).", "r²SCAN+U single point (24 atoms, 128 k-points, spin-polarised): 48 s on 16 vCPUs (AMD EPYC).", "Together these used 23 vCPU-minutes."]}}